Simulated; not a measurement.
{"formula": "Dy2FeC4", "space_group": "Ibam", "property": "altermagnetism and spin splitting", "method": {"name": "r²SCAN", "program": "our DFT code", "known_error": "Its classing of a given order agreed with a second analysis for all 137 antiferromagnets in our tests, so it is as sure as the calculated order and structure."}, "notes": ["The class leaves out the moments of the 4f electrons that are held in the core, and so holds only while those have no order of their own.", "The remaining notes are on the crystal's structure and ground state.", "Dy is calculated as trivalent, with its 4f electrons held in the core, so their moment and levels are left out. Its PAW file is pslibrary's, regenerated with an added f projector that was set by agreement with VASP."], "caution": "The crystal's structure or ground state is in some doubt; see the notes after the results.", "structure": {"cell": {"a": 7.446, "b": 9.61, "c": 5.005}, "sites": [["Dy", "8j", 0.1577, 0.3557, 0], ["Fe", "4a", 0, 0, 0.25], ["C", "8j", 0.1628, 0.6284, 0], ["C", "8j", 0.1655, 0.0778, 0]], "relaxed_in": "r²SCAN", "starting_structure": "a calculated one from the Materials Project"}, "values": {"is_altermagnet_without_4f_moments": false, "largest_spin_moment_within_a_sphere_without_4f_moments_μB": 0.56}, "ground_state": {"method": "r²SCAN", "program": "our DFT code", "energy_above_hull_meV_per_atom": 0, "magnetic_order_without_4f_moments": "antiferromagnetic"}, "notes_on_the_results": {"notes": ["In the calculated order, spins are parallel out to 5.00 Å, and opposed in half of the Fe–Fe pairs at 6.08 Å and in half at 6.57 Å. The real crystal's pattern can be another.", "It isn't an altermagnet, since a translation takes one spin's atoms to the other's, which makes the two spins' bands the same at every k-point. None of the orders that were searched is one.", "The remaining notes are on the crystal's structure and ground state.", "DFT often gives a metal weak moments, outside its 4f shells, that the real one lacks, so this one's may not be real."]}}